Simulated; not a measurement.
{"formula": "Cs2Rh3S4", "space_group": "Fmmm", "property": "magnetic ground state among collinear orders", "method": {"name": "r²SCAN+rVV10", "program": "dft", "known_error": "On insulators without a U in our tests, it told rightly whether a magnet has a net moment or is an antiferromagnet in 124 of 135, missed measured ordered moments by 0.4 μB on average, and gave an order to 9 of 22 that really have none. Its competing phases and elements may have used any of our builds. Put on one zero, their energies agreed within 0.13 meV per atom in nine of ten, but about one magnetic run in fifty ended in another state."}, "notes": ["The moments are spins alone, and a site's is that within a sphere whose radius is about 0.4 of its atom's shortest bond.", "A label such as Rh1 counts that element's sites, in the structure's order."], "caution": "Some of these results are doubtful; see the notes after them.", "values": {"magnetic_order": "antiferromagnetic", "kind_of_order_is_decided_in_this_method": false, "net_moment_μB_per_formula_unit": 0.0, "site_moments_μB": {"Rh1": [0.71, -0.71], "Rh2": [0.71, -0.71], "S": [0.12, -0.12]}, "list_of_orders": [{"order": "the ground state's order (spins opposed in none of the Rh1–Rh2 pairs at 2.99 Å, none of the Rh2–Rh2 pairs at 3.02 Å and all at 7.25 Å)", "energy_meV_per_magnetic_atom": -0.4}, {"order": "parallel spins", "energy_meV_per_magnetic_atom": 0}, {"order": "spins opposed in half of the Rh1–Rh2 pairs at 2.99 Å, none of the Rh2–Rh2 pairs at 3.02 Å and none at 7.25 Å", "energy_meV_per_magnetic_atom": 25}, {"order": "spins opposed in all of the Rh1–Rh2 pairs at 2.99 Å, none of the Rh2–Rh2 pairs at 3.02 Å and all at 7.25 Å (0.3 μB on Rh)", "energy_meV_per_magnetic_atom": 75}]}, "structure": {"cell": {"a": 6.035, "b": 10.325, "c": 14.508}, "sites": [["Cs", "8i", 0, 0, 0.3369], ["Rh", "4a", 0, 0, 0], ["Rh", "8e", 0.25, 0.25, 0], ["S", "16m", 0, 0.1674, 0.1076]], "relaxed_in": "r²SCAN+rVV10", "starting_structure": "a calculated one from the Alexandria database"}, "ground_state": {"method": "r²SCAN+rVV10", "program": "dft", "energy_above_hull_meV_per_atom": 0}, "notes_on_the_results": {"notes": ["By their coarse meshes of k-points, the list's energies can be several meV off.", "The magnetic order is undecided, since the lowest states are too close to rank with confidence. One of them has a net moment of 3.0 μB per formula unit, and the values are for another. Spins are parallel out to 6.04 Å, and opposed in all of the Rh2–Rh2 pairs at 7.25 Å and in all of the Rh1–Rh2 pairs at 7.85 Å. The spins form alternating (001) layers, 7.3 Å apart.", "This is the lowest state found from 12 collinear starts. The list's distances and energies, per Rh, are from rougher runs with fewer k-points, on the structure relaxed from parallel spins. With the full k-points, and relaxed only where that promised a gain, this state lies 0.4 meV per Rh below parallel spins. Relaxing this order promised next to no gain, so its structure is the one to which the parallel start relaxed. The list leaves out further states, from +25 up.", "Calculated moments can open a gap as narrow as this crystal's in one that is really a metal, as r²SCAN's do in TaSe₂, though a real gap may also be wider.", "The ground state leaves out spin–orbit coupling, which is strong on Rh, and can change or remove the moments, and with them the order and any gap."]}}